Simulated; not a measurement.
{"fragment": "EtCp", "formula": "C7H9", "covered_by": "Si*, 15 in the cell, or 13.0 a nm²", "abbreviations": {"EtCp": "ethylcyclopentadienyl, C7H9"}, "face": "NiSi₂(111)", "about": "Part of a network of reactions for the thermal atomic layer deposition of NiSi2 on itself. The slab was cut from the crystal at rev-vdW-DF2's lattice (a = 5.437 Å), and is 10.9 Å thick, with its lowest 50% of atoms held and Si outermost. In rev-vdW-DF2 it had the lowest surface energy of 18 endings of 9 low-index faces that aren't polar, each in its smallest cell, at chemical potentials midway between those of the film's equilibria with its two neighbouring solids. In rev-vdW-DF2's tests of this slab with Cl, CO and an adatom, a finer k-mesh than the energies' moved an energy of adsorption by up to 0.02 eV (2.5%), a wider cell (where the site was the same) by 0.009 eV (1.1%), and more held layers by 0.01 eV (1.2%), where the percentages are of those energies' mean size.", "method": "Plane-wave PAW DFT in our DFT code. rev-vdW-DF2 made the structures and vibrations, from starts that learned potentials proposed, and r²SCAN+rVV10, optB88-vdW and RPBE are single points on those structures. optB88-vdW is close kin to rev-vdW-DF2, so their agreement shows little. RPBE has no dispersion, so it binds large fragments too weakly, to the slab and to each other. A star marks what is adsorbed. Energies are electronic, with no zero-point energy unless they say so. PET-MAD ran with D3 dispersion. The slab is Ni36Si72, with its lowest 54 atoms held, in a cell of 1.15 nm² by 30 Å, with a dipole correction. Its k-mesh is 2×2 shifted for structures and 3×3 shifted for energies, which are extrapolated from a Gaussian smearing of 0.2 eV. Each energy had a search for lower electronic states. rev-vdW-DF2's also tested for a magnet, and the other methods have spin only where it found one. In a bond or a structure the slab's atoms are marked (s) and the layer's (l), and z is from the slab's highest atom under the layer alone. Atoms count as bonded within 1.22 times the sum of their covalent radii plus 0.1 Å, and hollows of different stacking aren't told apart. Wavenumbers are with the slab held still, so by the reduced mass the stretch of a bond to one of its atoms is too low, by up to about half where that atom is much the lighter. The layer is held still too, so the stretch of a heavy atom's bond to one of its light atoms can be several times too low. The layer serves as the surface. Its atoms stay near their places in the lowest arrangement found in which all touch the slab, and none of the slab's moves by over about 1.8 Å. Each energy is taken against that layer alone. Whatever the equation names is added to the whole layer. Whether such a layer would form, or last at a process's temperature, isn't tested here.", "the_layer_alone_in_rev-vdW-DF2": {"copies_by_their_bonds": {"Si to 1 Si": 7, "Si to 1 Ni and 3 Si": 5, "Si to 1 Ni and 2 Si": 3}, "contacts_of_bonding_length_between_copies": {"Si–Si": 20}}, "known_errors": ["Against 9 binding energies of H, O and small molecules on Ru, Rh and Ir, derived from measurements, the mean absolute error was 0.33 eV (29% of the mean size) in rev-vdW-DF2, 0.49 (43%) in r²SCAN+rVV10, 0.33 (29%) in optB88-vdW and 0.29 (25%) in RPBE. In rev-vdW-DF2, all of them were too strong. RPBE's error is mostly that of NH₃ and two alkanes, which it binds too weakly or not at all. In rev-vdW-DF2, 7 differences between them of over 0.2 eV (0.61 on average) were 25% off, and 100% had the right sign. So rev-vdW-DF2 missed our pass mark (0.2 eV and 25%, with differences under 50% off and 85% right in sign). Trends between faces are barely tested. No measured case had a halogen, a precursor or a large ligand, or was on Mo or a compound.", "That check is of clean faces. Among spectators only two values were checked, water's binding among O on Ru and CO's barrier to burning among O on Rh (with 0.44 of a layer, against the measured 0.5), and the mean absolute error was 0.18 eV (20% of the mean size) in rev-vdW-DF2, 0.33 (37%) in r²SCAN+rVV10, 0.18 (21%) in optB88-vdW and 0.27 (30%) in RPBE. These are too few for a pass.", "A lower arrangement may exist. A fragment that is no step's reactant has seldom had such a start.", "Of 161 random states and tops on covered faces, a search twice as long from another seed found one lower by over 0.1 eV for 29 (18%), by 1.12 eV at most, and only a higher one for 25. It found one for 1 of the 2 that had none.", "In 14 random cases with no spin in the narrower cells, VASP's r²SCAN+rVV10 gave the saddles' heights over their two ends within 0.008 eV of this program's on average (1.0% of their mean size), and 0.04 eV at worst."], "search": "The learned potential PET-MAD relaxed 112 starts, and then 96 changes to the lowest. Another learned potential relaxed the lowest again, with more starts. DFT relaxed 4 of the proposed structures.", "reaction": "7 CH4(g) → (EtCp)* + 9.5 H2(g)", "its_energy_eV": {"covered": {"rev-vdW-DF2": 6.05, "r²SCAN+rVV10": 6.81, "optB88-vdW": 5.83, "RPBE": 8.35, "range": "2.52 eV, 37% of their mean size (0.98 eV without RPBE)", "signs": "agree"}, "clean": {"rev-vdW-DF2": 6.15, "r²SCAN+rVV10": 6.98, "optB88-vdW": 6.03, "RPBE": 8.03}}, "rise_from_the_clean_face_eV": {"rev-vdW-DF2": -0.1, "r²SCAN+rVV10": -0.16, "optB88-vdW": -0.19, "RPBE": 0.32, "range": "0.51 eV, 265% of their mean size (0.09 eV without RPBE)", "signs": "differ, but only by RPBE's"}, "in_rev-vdW-DF2": {"bonded": "C to 1 Si (×3)", "bonded_on_the_clean_face": "C to 1 Si", "bonds_to_the_slab_Å": {"C11–Si(l)": [1.95], "C13–Si(s)": [1.96], "C15–Si(l)": [1.98]}, "own_bonds_Å": {"C1–C5": 1.53, "C5–C8": 1.5, "C8–C9": 1.35, "C9–C11": 1.49, "C11–C13": 1.57, "C8–C15": 1.5, "C13–C15": 1.58}, "bader_charge_e": -1.71, "bader_charges_e": {"C1": 0.03, "C5": 0.05, "C8": -0.03, "C9": -0.06, "C11": -0.59, "C13": -0.59, "C15": -0.57}, "work_function_eV": {"the_layer_alone": 4.69, "with_it": 4.06}, "structure_Å": "C1 0.00 0.00 5.80; H2 0.30 -0.91 5.25; H3 0.79 0.23 6.53; H4 -0.92 -0.24 6.35; C5 -0.24 1.18 4.85; H6 -1.03 0.89 4.13; H7 -0.63 2.04 5.40; C8 0.99 1.60 4.09; C9 1.52 2.83 4.08; H10 1.10 3.69 4.62; C11 2.78 2.94 3.28; H12 3.62 3.31 3.91; C13 3.08 1.46 2.84; H14 3.90 1.12 3.50; C15 1.81 0.63 3.30; H16 2.15 -0.20 3.95; Si(l) 2.70 4.35 1.93; Si(s) 3.90 1.15 1.09; Si(l) 0.88 -0.41 1.89"}, "notes_on_the_results": {"doubts": ["(EtCp)* moves an atom of the slab or the layer by 1.39 Å, so it doesn't simply lie on the face as that was cut."]}, "run_times": ["a search for a fragment's layers with the learned potential PET-MAD (129 atoms): 3,088 s on 16 vCPUs (AMD EPYC).", "anneals by molecular dynamics, and relaxations with a learned potential, and not DFT (123 atoms): 116 s on one shared H100.", "relaxations with a learned potential, and not DFT, 2 runs (123 to 139 atoms): 1 to 37 s each on one shared H100.", "rev-vdW-DF2 relaxation of a slab in our DFT code, 9 runs (123 to 139 atoms): 83 to 353 s each on 16 vCPUs (AMD EPYC, Intel Xeon).", "rev-vdW-DF2 single point on a slab in our DFT code, with a search for lower electronic states, 4 runs (123 to 139 atoms): 48 to 964 s each on 16 vCPUs (AMD EPYC).", "a search for a fragment's poses with the learned potential PET-MAD (139 atoms): 1,572 s on 16 vCPUs (Intel Xeon).", "r²SCAN+rVV10 single point on a slab in our DFT code, with a search for lower electronic states, 2 runs (123 to 139 atoms): 547 to 597 s each on 16 vCPUs (Intel Xeon).", "optB88-vdW single point on a slab in our DFT code, with a search for lower electronic states, 2 runs (123 to 139 atoms): 75 to 178 s each on 16 vCPUs (Intel Xeon).", "RPBE single point on a slab in our DFT code, with a search for lower electronic states, 2 runs (123 to 139 atoms): 62 to 74 s each on 16 vCPUs (AMD EPYC, Intel Xeon).", "rev-vdW-DF2 force constants of an adsorbate by finite differences in our DFT code, 3 runs (139 atoms): 507 to 1,905 s each on 16 vCPUs (AMD EPYC, Intel Xeon)."]}